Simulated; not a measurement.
{"material": "amorphous SiO₂/largely crystalline HfO₂ with an oxide layer of 75% Ba and 25% Nb", "family": "dipole layers between amorphous silica and largely crystalline hafnia", "design": {"dopant": "Nb", "codopant": "Ba", "share": 75}, "added_cations_1e14_per_cm2": {"Ba": 5.44, "Nb": 1.81}, "method": "Learned potentials made this structure. NEP89 quenched the two films, and PET-MAD relaxed them, and then, with every mass set to 25 u, melted the middle of the stack at 5000 K, held it at 3200 K for 4.5 ps, cooled it to 1400 K in 9 ps and then to 100 K, and relaxed it. r²SCAN at 500 eV (PAW, Γ point, dipole correction) then relaxed it for up to 12 steps, towards 0.12 eV/Å. Atoms tagged 0 stayed where the potentials put them, and those tagged 2 moved as one body. The undoped stacks' and crystalline oxides' values were calculated beforehand in the DFT code, with the same PAW files. A threshold shift is the vacuum step of a blank, which is the same stack with a layer of HfO₂, less this stack's.", "check_against_measurements": "This method missed its check: for six elements, differences between mean shifts were 0.32 V off, where 0.25 was allowed and predicting no change gives 0.44. That supports a large change's direction, and not its size. The other quantities are unchecked. No measured shift was compared for Ba. No measured shift was compared for Nb.", "limits": "There is no silicon channel, gate metal or fixed charge, and the layer was put at the interface by hand. The potentials have no explicit long-range electrostatics. PET-MAD's energies favour large dipoles more than r²SCAN's do, so it probably exaggerates differences between layers. The slab's free faces can set its gap. The melt's height is fixed by an assumed volume for each oxide, which the added thickness mostly repeats.", "note": "This is one small glass. Its step scatters from glass to glass by 0.6 to 1.2 V, depending on the layer, so only the mean of many is a prediction. A state's shares are as the DFT code divides it among the atoms, and another division would give other shares.", "zero_of_the_shifts": "The blank only adds HfO₂ to HfO₂, which should shift nothing, yet its vacuum step lies 0.26 ± 0.05 V from that of the stack with no layer, for an unknown cause. So the zero of these shifts is unsure by about that much, and those from the blank were mostly more negative than the measured ones.", "threshold_shift_of_all_cells_V": {"mean": -1.18, "standard_error": 0.075, "cells": 127, "mean_from_the_stack_with_no_layer": -0.92}, "r2SCAN": {"vacuum_step_hafnia_less_silica_eV": -0.222, "slab_gap_eV": 3.843, "highest_filled_state_shares": {"O": 0.95, "Si": 0.0, "Hf": 0.05, "Ba": 0.0, "Nb": 0.0}, "lowest_empty_state_shares": {"O": 0.36, "Si": 0.01, "Hf": 0.02, "Ba": 0.03, "Nb": 0.57}, "threshold_shift_V": -0.794, "largest_force_left_eV_per_angstrom": 0.04, "dopants": {"Ba": {"effective_coordination_number": 5.74, "oxygen_bond_angstrom": 2.719, "share_of_its_oxygens_on_Si": 0.58, "share_of_its_oxygens_on_Hf": 0.35}, "Nb": {"effective_coordination_number": 3.99, "oxygen_bond_angstrom": 1.869, "share_of_its_oxygens_on_Si": 0.33, "share_of_its_oxygens_on_Hf": 0.33}}, "Si_O_Si_bridges": 41, "oxygens_on_one_Si": 14, "O_O_bonds": 0}, "structure_from_the_learned_potentials": {"cell_angstrom": [10.5, 10.5, 30.0], "elements": "O Si O O O Si Si Si Si O O Si O O O O Si O O O O O O Si O Si O O O O O Si O O O O Si O O Si O O Si O Si Si O O O Si Si Si Si O Si Si O Si O O O Si Si O O O O O O O O O O Hf O O O Hf Hf Hf O O O Hf O O O O Hf Hf Hf Hf O Hf Hf O O O O O Hf Hf O O O Hf Hf Hf O O O O O O O Hf O O O O O O O Hf O O Hf Hf Hf O O Hf O O O O Hf O O O O O O Hf O O O Ba O O Ba Ba O O Ba Ba Ba Nb O O O O Nb", "tags": "1001110111111100000110001101011101111010101110000101000111010000011100012222111221212111111121221122212122212222111211122112121221112211221122121111111111111111111", "positions_angstrom": [[3.129, 8.977, 11.748], [4.524, 10.298, 5.931], [1.972, 4.996, 6.477], [3.005, 10.496, 9.713], [1.537, 4.575, 14.626], [4.756, 1.09, 13.217], [3.104, 3.962, 7.048], [2.463, 4.055, 15.787], [4.782, 9.094, 11.526], [1.207, 8.506, 10.102], [10.296, 1.843, 14.983], [9.364, 7.472, 12.126], [5.364, 10.37, 12.243], [7.194, 3.569, 10.772], [4.598, 0.019, 7.569], [3.506, 0.895, 5.268], [0.924, 6.164, 6.943], [7.426, 4.479, 6.325], [9.435, 8.549, 8.641], [4.51, 3.461, 10.643], [5.31, 0.777, 14.672], [1.912, 10.171, 6.873], [0.801, 6.593, 8.512], [9.848, 1.529, 6.276], [3.567, 5.137, 16.393], [7.442, 9.421, 17.332], [3.828, 8.836, 5.707], [9.21, 1.155, 12.5], [4.62, 3.964, 6.38], [3.214, 1.305, 12.952], [4.183, 6.047, 10.482], [0.022, 7.633, 9.448], [3.237, 8.404, 8.226], [5.751, 2.402, 12.732], [10.484, 7.371, 13.266], [5.795, 5.088, 12.299], [2.011, 9.735, 10.754], [7.57, 10.186, 7.525], [7.15, 7.285, 19.215], [2.565, 8.672, 6.752], [9.09, 9.08, 11.932], [9.697, 3.078, 6.682], [5.788, 3.521, 11.611], [5.439, 7.674, 12.02], [5.64, 6.312, 11.149], [2.15, 1.126, 6.151], [9.974, 0.565, 7.589], [9.91, 5.659, 6.559], [6.497, 2.114, 6.912], [3.425, 4.597, 10.13], [7.138, 0.727, 6.341], [9.552, 0.069, 11.423], [8.919, 4.444, 7.03], [8.658, 4.427, 8.649], [4.135, 9.626, 8.854], [7.297, 4.611, 9.517], [5.202, 9.115, 9.931], [4.812, 4.074, 16.048], [6.092, 4.233, 8.527], [0.785, 0.126, 11.351], [2.488, 2.455, 7.047], [8.942, 10.105, 8.407], [6.124, 3.7, 6.983], [1.508, 7.546, 6.269], [8.492, 1.073, 5.496], [6.856, 6.095, 10.089], [8.926, 0.235, 9.912], [9.824, 6.852, 10.676], [3.309, 4.565, 8.513], [6.03, 0.002, 5.395], [0.724, 1.404, 5.419], [2.124, 4.517, 11.034], [3.675, 2.834, 22.914], [5.425, 3.95, 23.195], [0.178, 5.36, 22.713], [5.418, 5.321, 24.664], [1.898, 6.766, 20.902], [7.186, 0.487, 20.603], [7.184, 5.711, 20.592], [7.178, 1.367, 24.305], [7.176, 0.11, 22.723], [0.252, 1.764, 18.941], [1.924, 0.071, 24.677], [5.375, 3.025, 19.292], [7.173, 8.084, 22.906], [0.21, 7.01, 18.967], [1.953, 9.485, 21.098], [7.654, 9.903, 18.93], [1.884, 8.218, 19.503], [3.661, 0.411, 20.562], [0.156, 5.606, 20.61], [1.941, 3.051, 19.38], [3.664, 5.361, 22.713], [8.894, 2.999, 19.338], [8.929, 3.949, 23.198], [8.922, 5.324, 24.665], [3.604, 4.287, 19.136], [5.479, 4.232, 20.971], [8.931, 0.071, 24.675], [5.426, 0.072, 24.678], [5.423, 9.202, 23.205], [3.656, 5.649, 20.594], [3.672, 0.11, 22.721], [1.675, 3.208, 17.001], [0.178, 2.834, 22.916], [3.669, 6.612, 24.299], [1.926, 3.951, 23.202], [0.191, 0.411, 20.607], [0.177, 0.112, 22.717], [0.172, 8.086, 22.909], [5.429, 2.514, 24.724], [1.918, 7.764, 24.728], [8.951, 4.224, 21.075], [5.353, 6.735, 20.806], [7.121, 1.96, 19.154], [3.677, 1.365, 24.305], [7.442, 4.524, 18.992], [0.242, 9.504, 19.194], [5.48, 9.487, 20.878], [1.928, 2.514, 24.732], [5.423, 7.762, 24.727], [0.168, 4.294, 19.085], [3.662, 1.795, 18.933], [7.17, 6.614, 24.294], [8.911, 9.506, 21.091], [7.168, 5.36, 22.709], [5.276, 8.194, 19.288], [8.924, 9.202, 23.201], [0.178, 1.363, 24.305], [9.082, 2.793, 17.24], [8.57, 4.597, 14.456], [9.035, 8.266, 19.432], [7.18, 2.835, 22.911], [8.919, 7.764, 24.726], [5.865, 8.967, 17.422], [1.89, 4.221, 21.059], [1.921, 9.202, 23.202], [3.671, 8.085, 22.914], [1.939, 1.542, 20.802], [3.582, 7.078, 19.012], [1.922, 5.322, 24.675], [8.927, 2.515, 24.732], [8.973, 1.528, 20.801], [0.171, 6.616, 24.298], [5.36, 1.512, 20.806], [7.838, 10.476, 16.211], [7.995, 6.697, 12.501], [9.794, 9.401, 14.973], [5.54, 3.291, 17.227], [5.857, 4.693, 14.996], [1.08, 2.569, 12.721], [2.227, 6.366, 12.815], [7.556, 7.007, 15.238], [0.984, 0.189, 16.69], [7.588, 2.091, 14.843], [9.048, 5.61, 16.986], [3.852, 0.406, 16.613], [0.224, 1.864, 16.739], [8.978, 6.756, 20.847], [3.697, 3.025, 15.337], [8.689, 8.315, 17.333], [3.518, 9.568, 19.03], [7.272, 5.744, 14.042]]}, "structure_after_r2SCAN": {"cell_angstrom": [10.5, 10.5, 30.0], "elements": "O Si O O O Si Si Si Si O O Si O O O O Si O O O O O O Si O Si O O O O O Si O O O O Si O O Si O O Si O Si Si O O O Si Si Si Si O Si Si O Si O O O Si Si O O O O O O O O O O Hf O O O Hf Hf Hf O O O Hf O O O O Hf Hf Hf Hf O Hf Hf O O O O O Hf Hf O O O Hf Hf Hf O O O O O O O Hf O O O O O O O Hf O O Hf Hf Hf O O Hf O O O O Hf O O O O O O Hf O O O Ba O O Ba Ba O O Ba Ba Ba Nb O O O O Nb", "tags": "1001110111111100000110001101011101111010101110000101000111010000011100012222111221212111111121221122212122212222111211122112121221112211221122121111111111111111111", "positions_angstrom": [[3.168, 8.994, 11.722], [4.524, 10.298, 5.931], [1.972, 4.996, 6.477], [3.026, 10.522, 9.697], [2.024, 4.574, 14.586], [4.967, 1.039, 13.301], [3.104, 3.962, 7.048], [2.934, 4.084, 15.777], [4.829, 9.086, 11.515], [1.229, 8.549, 10.062], [10.69, 1.854, 15.066], [9.456, 7.58, 12.172], [5.45, 10.332, 12.243], [7.222, 3.539, 10.752], [4.598, 0.019, 7.569], [3.506, 0.895, 5.268], [0.924, 6.164, 6.943], [7.426, 4.479, 6.325], [9.435, 8.549, 8.641], [4.541, 3.432, 10.669], [5.688, 0.717, 14.68], [1.912, 10.171, 6.873], [0.801, 6.593, 8.512], [9.848, 1.529, 6.276], [4.038, 5.174, 16.373], [8.016, 9.549, 17.417], [3.828, 8.836, 5.707], [9.331, 1.288, 12.465], [4.62, 3.964, 6.38], [3.397, 1.221, 13.191], [4.245, 6.016, 10.475], [0.039, 7.652, 9.454], [3.237, 8.404, 8.226], [5.859, 2.37, 12.73], [10.622, 7.47, 13.267], [5.854, 5.059, 12.305], [2.045, 9.751, 10.739], [7.57, 10.186, 7.525], [7.75, 7.408, 19.295], [2.565, 8.672, 6.752], [9.183, 9.175, 11.954], [9.697, 3.078, 6.682], [5.838, 3.505, 11.632], [5.452, 7.656, 12.008], [5.69, 6.277, 11.183], [2.15, 1.126, 6.151], [9.974, 0.565, 7.589], [9.91, 5.659, 6.559], [6.497, 2.114, 6.912], [3.476, 4.576, 10.128], [7.138, 0.727, 6.341], [9.622, 0.152, 11.42], [8.919, 4.444, 7.03], [8.658, 4.427, 8.649], [4.135, 9.626, 8.854], [7.304, 4.599, 9.522], [5.218, 9.12, 9.914], [5.266, 4.073, 16.105], [6.092, 4.233, 8.527], [0.858, 0.174, 11.347], [2.488, 2.455, 7.047], [8.942, 10.105, 8.407], [6.124, 3.7, 6.983], [1.508, 7.546, 6.269], [8.492, 1.073, 5.496], [6.905, 6.082, 10.112], [8.966, 0.256, 9.908], [9.88, 6.91, 10.723], [3.309, 4.565, 8.513], [6.03, 0.002, 5.395], [0.724, 1.404, 5.419], [2.167, 4.515, 11.021], [4.283, 3.01, 23.008], [6.033, 4.126, 23.289], [0.786, 5.536, 22.807], [6.026, 5.497, 24.758], [2.498, 6.918, 21.011], [7.781, 0.624, 20.693], [7.772, 5.864, 20.691], [7.786, 1.543, 24.398], [7.784, 0.286, 22.816], [0.818, 1.883, 19.009], [2.532, 0.247, 24.77], [5.971, 3.164, 19.394], [7.781, 8.26, 22.999], [0.814, 7.144, 19.055], [2.559, 9.649, 21.19], [8.277, 10.045, 18.998], [2.488, 8.351, 19.617], [4.252, 0.568, 20.659], [0.755, 5.754, 20.698], [2.519, 3.19, 19.472], [4.272, 5.537, 22.807], [9.475, 3.131, 19.45], [9.537, 4.125, 23.292], [9.53, 5.5, 24.759], [4.189, 4.418, 19.22], [6.065, 4.394, 21.064], [9.539, 0.247, 24.768], [6.034, 0.248, 24.772], [6.031, 9.378, 23.299], [4.256, 5.786, 20.684], [4.28, 0.286, 22.815], [2.125, 3.316, 17.009], [0.786, 3.01, 23.01], [4.277, 6.788, 24.392], [2.534, 4.127, 23.295], [0.781, 0.552, 20.698], [0.785, 0.288, 22.811], [0.78, 8.262, 23.002], [6.037, 2.69, 24.818], [2.526, 7.94, 24.822], [9.538, 4.389, 21.156], [5.948, 6.897, 20.911], [7.708, 2.081, 19.246], [4.285, 1.541, 24.398], [7.974, 4.638, 19.098], [0.85, 9.635, 19.298], [6.098, 9.649, 20.96], [2.536, 2.69, 24.826], [6.031, 7.938, 24.82], [0.75, 4.421, 19.179], [4.238, 1.925, 19.026], [7.778, 6.79, 24.388], [9.507, 9.656, 21.168], [7.776, 5.536, 22.803], [5.87, 8.33, 19.394], [9.532, 9.378, 23.295], [0.786, 1.539, 24.399], [9.606, 2.936, 17.344], [9.002, 4.688, 14.459], [9.641, 8.404, 19.512], [7.788, 3.011, 23.005], [9.527, 7.94, 24.819], [6.446, 9.103, 17.528], [2.489, 4.376, 21.137], [2.529, 9.378, 23.296], [4.279, 8.261, 23.008], [2.518, 1.702, 20.89], [4.183, 7.198, 19.106], [2.53, 5.498, 24.769], [9.535, 2.691, 24.825], [9.569, 1.678, 20.903], [0.779, 6.792, 24.392], [5.95, 1.675, 20.901], [8.378, 10.596, 16.269], [8.085, 6.823, 12.576], [10.349, 9.528, 15.079], [6.041, 3.364, 17.294], [6.274, 4.587, 14.962], [1.309, 2.563, 12.756], [2.315, 6.39, 12.736], [7.843, 6.956, 15.438], [1.477, 0.288, 16.774], [7.964, 2.112, 14.781], [9.483, 5.712, 17.088], [4.353, 0.481, 16.753], [0.69, 1.96, 16.819], [9.578, 6.912, 20.928], [4.157, 3.005, 15.432], [9.26, 8.441, 17.38], [4.122, 9.694, 19.142], [7.62, 5.774, 14.158]]}, "run_times": ["melt and quench of 2 cells with the learned potential PET-MAD, 64 runs (163 atoms): 2,901 to 10,385 s each on 4 vCPUs (AMD EPYC, Intel Xeon).", "r²SCAN relaxation, 127 runs (163 atoms): 127 to 1,508 s each on 16 vCPUs (AMD EPYC, Intel Xeon).", "HSE06 single point, 4 runs (163 atoms): 476 to 915 s each on 16 vCPUs (AMD EPYC, Intel Xeon)."]}